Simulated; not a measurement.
{"title": "Selective deposition: binding and first reactions of Hf(MeCp)₂Me(OMe) [methoxo(methyl)bis(methylcyclopentadienyl)hafnium] on 4H-SiC(0001), with one OH on each top Si atom", "notation": "A star marks what is bound to the surface. MeCp is methylcyclopentadienyl, Me is methyl and OMe is methoxo.", "series": [{"series": "Selective deposition: Hf(MeCp)₂Me(OMe) [methoxo(methyl)bis(methylcyclopentadienyl)hafnium] on each surface", "what_changes": "the surface"}, {"series": "Selective deposition: each precursor on 4H-SiC(0001), with one OH on each top Si atom", "what_changes": "the precursor"}], "method": {"slab": "The slab was cut from the bulk crystal, with 4 bilayers and an H-capped back. The lowest bilayer and its H are held. The best arrangements from annealing with the learned potential PET-MAD-S were at most 0.01 eV lower in DFT. For this record DFT relaxed all but the 36 held atoms of the slab's 132 (Si₄₈C₄₈H₂₄O₁₂), in a periodic cell of 10.65 by 10.65 Å at 120° (0.98 nm²) that is 35 Å high.", "dft": "Plane-wave PAW DFT, with a cutoff of 540 eV (around which the plane waves fade out), the Γ point alone, Gaussian smearing of 0.01 eV and a dipole correction. Each gas is one molecule in a box, at the same cutoff. Structures were converged on r²SCAN+rVV10's own forces, to 0.03 eV/Å unless a doubt says otherwise, by our optimiser, in which a learned potential only chooses the next point. Each energy is then a single point with a search for lower electronic states, magnetic ones included. The values in HSE06-D3(BJ), optB88-vdW, rev-vdW-DF2 and ωB97M-V are such single points on r²SCAN+rVV10's structures, and not those methods' own minima or saddles.", "search_for_poses": "Poses of the whole molecule were proposed by the learned potential PET-MAD-S 1.6.0 and another learned potential, from 240 starts and by brief heating. DFT relaxed 6 of the lowest. The bound state is the lowest that stayed whole, of those and of the reactions' own starts, and a lower one may exist.", "search_for_reactions": "The sorts of reaction were chosen by rule, from the molecule's groups and the face's sites. Each was searched with the potential PET-MAD (PET-MAD-S 1.6, learned from r²SCAN without spin), with D3(BJ) added, from many docked starts at a few sites of each kind and from the lowest poses, by climbing from half-made bonds and by driving them. A second search with a learned potential proposed further paths. DFT followed the likeliest paths of the likeliest sorts, going by their tops and by how firmly their products are held. A product is its own path's, and a lower one may lie at another site. A saddle has a negative curvature in DFT, and was followed down on both sides. No barrier was searched for between the gas, the bound state and a path's own start. A lower path, or another reaction altogether, may exist.", "warnings": "The optimiser's points go through the program's interface for dynamics, which can warn of a trajectory's energy whenever the search jumps to an unrelated structure. A real change of electronic state at a given structure shows against its single point, and is then listed as a doubt.", "states": "All of these are r²SCAN+rVV10's, unless a key names another method. An atom's number is its place in the cell, and a bonded neighbour is any atom within about 1.3 times the sum of the covalent radii, which at a saddle can be a mere contact. Energies count from the surface before the step, with any arriving gas far away. An imaginary wavenumber is from DFT's curvature along a direction that the optimiser's model gave, so its size is a lower limit. A slab's gap and edges are those of the whole thin slab at its k-points, surface states and underside included, so they aren't the material's own. Where a molecule has no bound empty level, its LUMO is a state of its box. The dipole is the whole cell's, and is positive where its positive end is on top. Lists of vibrations hold the other atoms still, and so can give a smaller imaginary one. Positions are those of the molecule and the atoms that hold it, with the vacuum along +z."}, "known_errors": ["This method's transition states missed our check against measurements: r²SCAN+rVV10 put 18 of 19, mostly of small molecules on silicon and metals, lower against the gas than experiments do, and was off by 0.38 eV on average (76% of their mean size, or 3.7 decades in a rate at 250 °C), and rev-vdW-DF2 by 0.30 eV (59%). A second check judged r²SCAN+rVV10's mean errors by pass marks that we fixed beforehand. Its measurements are mostly of small molecules, and its desorptions mostly of weakly bound ones, near 200 K. The 55 free-energy barriers to desorption from metals were 22% off, mostly too high, which passes, but is no better than guessing one value for all (rev-vdW-DF2 was 30% off, mostly too low, and misses). Without Au and Ag r²SCAN+rVV10's error is 32%, which would miss. The 31 on bare oxides and graphite were 18% off, which passes (rev-vdW-DF2 was 29% off, and misses). The 20 prefactors of desorption were 1.5 decades off, mostly too high, which only just passes, but is no better than guessing one value for all. The 16 free-energy barriers to a first reaction on metals were 26% off, mostly too low, which misses (rev-vdW-DF2 was 26% off, mostly too low, and misses). The 14 free-energy barriers to a layer's decomposition on metals were 51% off, mostly too high, which misses, and is no better than guessing one value for all (rev-vdW-DF2 was 50% off, and misses). The worst was four times too high, in a perfect layer that left its fragments no free site, and 3 more layers gave no value. The 10 chances that a precursor reacts at a collision were 4.2 decades off, too high in 8, which misses, and is no better than guessing one value for all (rev-vdW-DF2 was 4.0 decades off, too high in 8, and misses). About half of those references are our estimates from the dose that saturates a face, whereas the calculation is for its best site. The 12 chances that H₂ or CH₄ reacts at a collision with a metal were 1.6 decades off, too high in 12, which passes (rev-vdW-DF2 was 1.0 decades off, too high in 10, and passes). The 43 full layers' densities were 27% off, which misses. On metals the outcome was right for 42 of 43 molecules that react on heating, and 18 of 27 that leave whole, which misses. Another 5 of its slowest cases hadn't ended. No rate was checked for a precursor of Mo, Ru or Hf, on a native oxide, or for any precursor on a layer.", "In r²SCAN+rVV10, 39 bound states moved by 0.02 eV on average (1% of the binding), and by 0.2 eV at most. The tops of 34 fastest reactions moved by 0.11 eV (11% of the barrier): four were lower by 0.1 to 0.5 eV, and three were higher, the worst by 0.8 and 1.2 eV. Once a slower reaction's top fell by 0.5 eV, which made it the fastest. Both searches share their potentials and their rules for sites, so they can miss the same path.", "Outside the rates, energies are electronic ones, extrapolated to no smearing, with no zero-point, thermal or entropy terms and no spin–orbit coupling. They hold for this slab and coverage, and the slab's size wasn't varied for this case.", "The face is one ideal slab, without steps, defects or impurities other than any that its description names, and it carries one such molecule in each cell.", "These are calculated steps on ideal slabs, and no forecast of whether or where a film grows, even where the methods agree. A rule that we built on such steps called 22 of 50 published cases of selective deposition rightly (44%), where always saying “no selectivity” gets 25."], "doubts": ["The full, ordered layer is an idealised ending. It ends on a hexagonally stacked bilayer, which is one of this polytype's two sorts of terrace."], "binding": {"value": {"quantity": "adsorption energy, which is negative where it binds. With its sign turned it's the barrier to desorption, if none lies in the way of adsorption", "eV": {"r²SCAN+rVV10": -0.82, "HSE06-D3(BJ)": -0.87, "optB88-vdW": -1.02, "rev-vdW-DF2": -0.7, "ωB97M-V": -0.93}, "agreement": "The slab's 5 methods with dispersion agree on the sign, and span 0.32 eV, or 39% of r²SCAN+rVV10's value."}, "relaxed_poses_above_the_lowest_in_r²SCAN+rVV10_eV": "0.00, 0.01, 0.01, 0.03, 0.11, 0.13. These are the relaxations' own energies, before any search for a lower magnetic state.", "held_by": "no bond or hydrogen bond, going by distances", "shortest_distances_Å": {"its H to the face's O": 2.31}, "states": {"the surface alone": {"bonded_neighbours_Å": {"O109": "H110 0.97, Si85 1.65", "H118": "O117 0.97"}, "bader_charges_e": {"O109": -1.46, "H118": 0.63}, "gap_eV": {"r²SCAN+rVV10": 2.78, "HSE06-D3(BJ)": 3.37}, "band_edges_from_the_vacuum_eV": {"r²SCAN+rVV10": {"highest_filled": -5.78, "lowest_empty": -3.0}, "HSE06-D3(BJ)": {"highest_filled": -6.28, "lowest_empty": -2.91}}, "dipole_e_Å": -0.86}, "the free molecule": {"bonded_neighbours_Å": {"Hf133": "O165 1.93, 11 C at 2.26 to 2.56", "H153": "C147 1.08"}, "bader_charges_e": {"Hf133": 2.27, "H153": 0.03}, "homo_lumo_gap_eV": {"r²SCAN+rVV10": 4.4, "HSE06-D3(BJ)": 5.19}}, "the bound molecule": {"bonded_neighbours_Å": {"O109": "H110 0.97, Si85 1.65", "H118": "O117 0.97", "Hf133": "O165 1.93, 11 C at 2.25 to 2.56", "H153": "C147 1.08"}, "bader_charges_e": {"O109": -1.46, "H118": 0.63, "Hf133": 2.27, "H153": 0.06, "sum over the atoms from the gas": 0.02}, "gap_eV": {"r²SCAN+rVV10": 2.13, "HSE06-D3(BJ)": 2.66}, "dipole_e_Å": -1.1}}, "vibrations": {"method": "r²SCAN+rVV10, harmonic, with imaginary wavenumbers written as negative", "moving_atoms": "C14H20HfO", "zero_point_energy_less_the_reactants_eV": 0.03, "wavenumbers_per_cm": [3234, 3232, 3225, 3221, 3213, 3210, 3206, 3197, 3104, 3104, 3073, 3073, 3071, 3065, 3015, 3012, 3006, 2993, 2989, 2939, 1526, 1524, 1503, 1495, 1491, 1487, 1480, 1471, 1464, 1443, 1441, 1435, 1431, 1426, 1411, 1399, 1395, 1381, 1376, 1268, 1260, 1259, 1256, 1186, 1175, 1173, 1166, 1095, 1084, 1073, 1066, 1054, 1049, 1045, 1044, 992, 989, 954, 949, 926, 902, 896, 873, 871, 852, 840, 813, 803, 799, 650, 644, 642, 641, 629, 627, 624, 572, 473, 459, 351, 345, 339, 336, 302, 283, 275, 251, 236, 231, 229, 218, 206, 193, 156, 153, 139, 128, 108, 105, 76, 61, 54, 47, 39, 32, 24, 14, 11]}, "positions_Å": "Si85 -2.66 4.63 15.27; O109 -2.59 4.71 16.92; H110 -3.39 5.10 17.30; O117 0.18 6.09 16.91; H118 -0.60 5.81 17.41; Hf133 -0.57 2.60 21.28; C134 0.75 0.91 20.01; C135 -0.27 0.14 20.63; C136 -1.38 -0.57 19.93; C137 -0.06 0.21 22.02; C138 1.11 0.97 22.27; C139 1.63 1.38 21.03; H140 0.87 1.04 18.95; H141 -2.19 -0.81 20.62; H142 -1.03 -1.51 19.49; H143 -1.80 0.04 19.13; H144 -0.70 -0.23 22.77; H145 1.52 1.20 23.24; H146 2.52 1.97 20.87; C147 -0.71 4.54 19.69; C148 -1.20 5.05 20.92; C149 -2.58 5.54 21.19; C150 -0.12 5.04 21.83; C151 1.03 4.53 21.18; C152 0.66 4.21 19.85; H153 -1.31 4.37 18.81; H154 -2.60 6.63 21.28; H155 -2.98 5.13 22.12; H156 -3.26 5.27 20.38; H157 -0.16 5.36 22.86; H158 2.00 4.40 21.62; H159 1.30 3.79 19.09; C160 -1.13 2.79 23.46; H161 -1.88 3.58 23.61; H162 -1.58 1.86 23.82; H163 -0.29 3.02 24.12; C164 -3.55 2.42 19.97; O165 -2.35 2.20 20.63; H166 -4.32 2.74 20.68; H167 -3.91 1.50 19.49; H168 -3.45 3.19 19.20"}, "reactions": [{"sort": "exchange of its Me with the face's O–H", "equation": "O–H* + Hf(MeCp)₂Me(OMe) → O–Hf(MeCp)₂(OMe)* + CH₄", "reacting_bonds": {"where_the_path's_search_began": "at an OH bonded to one Si, with that group's own hydrogen", "bonds_to_form": ["H114–C160", "Hf133–O113"], "bonds_to_break": ["O113–H114", "Hf133–C160"]}, "outcome": "Two saddles were found on the path. The product has a lower form, which a learned potential found and DFT relaxed, and the way to it wasn't calculated.", "doubts": ["Some of these results are doubtful; see the notes after them."], "values": [{"quantity": "barrier, from the bound molecule to the highest saddle", "eV": {"r²SCAN+rVV10": 1.18, "HSE06-D3(BJ)": 1.25, "optB88-vdW": 1.1, "rev-vdW-DF2": 1.16, "ωB97M-V": 1.31}, "agreement": "The slab's 5 methods with dispersion span 0.21 eV, or 18% of r²SCAN+rVV10's value."}, {"quantity": "energy of the highest saddle, from the reactants apart", "eV": {"r²SCAN+rVV10": 0.35, "HSE06-D3(BJ)": 0.37, "optB88-vdW": 0.07, "rev-vdW-DF2": 0.46, "ωB97M-V": 0.38}, "agreement": "The slab's 5 methods with dispersion agree on the sign, and span 0.39 eV, or 111% of r²SCAN+rVV10's value."}, {"quantity": "reaction energy with all the products on the surface, from the reactants apart"}, {"quantity": "reaction energy with the by-product in the gas, from the reactants apart", "eV": {"r²SCAN+rVV10": -1.02, "HSE06-D3(BJ)": -1.05, "optB88-vdW": -1.23, "rev-vdW-DF2": -0.85, "ωB97M-V": -1.16}, "agreement": "The slab's 5 methods with dispersion agree on the sign, and span 0.38 eV, or 37% of r²SCAN+rVV10's value."}, {"quantity": "the same, with the product in its settled form", "eV": {"r²SCAN+rVV10": -1.56, "HSE06-D3(BJ)": -1.63, "optB88-vdW": -1.79, "rev-vdW-DF2": -1.38, "ωB97M-V": -1.66}, "agreement": "The slab's 5 methods with dispersion agree on the sign, and span 0.41 eV, or 26% of r²SCAN+rVV10's value."}, {"quantity": "desorption energy of the by-product, which includes the surface's relaxation afterwards, with no barrier searched for", "eV": {"r²SCAN+rVV10": 0.19, "HSE06-D3(BJ)": 0.21, "optB88-vdW": 0.26, "rev-vdW-DF2": 0.18, "ωB97M-V": 0.21}, "agreement": "The slab's 5 methods with dispersion agree on the sign, and span 0.08 eV, or 42% of r²SCAN+rVV10's value."}], "notes": ["Where two minima follow each other on the path, the saddle between them wasn't located. They can differ in conformation or in bonding."], "states": [{"state": "the path's start", "is": "a minimum", "energy_eV": -0.77, "lengths_Å": {"H114–C160": 2.37, "Hf133–O113": 4.19, "O113–H114": 0.97, "Hf133–C160": 2.26}, "bonded_neighbours_Å": {"O113": "H114 0.97, Si87 1.65", "H114": "O113 0.97", "Hf133": "O165 1.95, 11 C at 2.26 to 2.58", "C160": "H162 1.09, H163 1.10, H161 1.10, Hf133 2.26"}, "bader_charges_e": {"O113": -1.47, "H114": 0.63, "Hf133": 2.27, "C160": -0.45, "sum over the atoms from the gas": 0.03}, "gap_eV": {"r²SCAN+rVV10": 2.65, "HSE06-D3(BJ)": 3.21}, "dipole_e_Å": -0.64}, {"state": "saddle 1", "is": "a saddle", "energy_eV": 0.31, "lengths_Å": {"H114–C160": 1.25, "Hf133–O113": 3.63, "O113–H114": 1.42, "Hf133–C160": 2.41}, "angles_deg": {"O113–H114–C160": 155, "Hf133–C160–H114": 80, "H114–O113–Hf133": 30, "C160–Hf133–O113": 46}, "imaginary_wavenumber_per_cm": 784, "bonded_neighbours_Å": {"O113": "Si87 1.61", "H114": "C160 1.25", "Hf133": "O165 1.91, H163 2.18, 11 C at 2.41 to 2.58", "C160": "H161 1.09, H162 1.09, H163 1.11, H114 1.25, Hf133 2.41"}, "bader_charges_e": {"O113": -1.52, "H114": 0.4, "Hf133": 2.3, "C160": -0.46}, "gap_eV": {"r²SCAN+rVV10": 2.77, "HSE06-D3(BJ)": 3.36}, "dipole_e_Å": 0.06, "other_bonds_since_the_reactants": "Hf133–H163 formed"}, {"state": "intermediate 1", "is": "a minimum", "energy_eV": 0.24, "lengths_Å": {"H114–C160": 1.13, "Hf133–O113": 3.82, "O113–H114": 1.85, "Hf133–C160": 2.51}, "other_bonds_since_the_reactants": "H114–Hf133 and Hf133–H163 formed"}, {"state": "intermediate 2", "is": "a minimum", "energy_eV": 0.2, "lengths_Å": {"H114–C160": 1.12, "Hf133–O113": 3.81, "O113–H114": 1.88, "Hf133–C160": 2.52}, "other_bonds_since_the_reactants": "H114–Hf133 and Hf133–H163 formed"}, {"state": "saddle 2", "is": "a saddle", "energy_eV": 0.35, "lengths_Å": {"H114–C160": 1.11, "Hf133–O113": 3.13, "O113–H114": 2.12, "Hf133–C160": 2.73}, "angles_deg": {"O113–H114–C160": 169, "Hf133–C160–H114": 60, "H114–O113–Hf133": 49, "C160–Hf133–O113": 66}, "imaginary_wavenumber_per_cm": 32, "bonded_neighbours_Å": {"O113": "Si87 1.62", "H114": "C160 1.11", "Hf133": "O165 1.91, 11 C at 2.45 to 2.73", "C160": "H161 1.08, H162 1.08, H163 1.09, H114 1.11, Hf133 2.73"}, "bader_charges_e": {"O113": -1.57, "H114": 0.07, "Hf133": 2.32, "C160": -0.09}, "gap_eV": {"r²SCAN+rVV10": 2.51, "HSE06-D3(BJ)": 3.31}, "dipole_e_Å": 0.17}, {"state": "the path's end", "is": "a minimum", "energy_eV": -1.21, "lengths_Å": {"H114–C160": 1.09, "Hf133–O113": 2.11, "O113–H114": 5.76, "Hf133–C160": 5.6}, "bonded_neighbours_Å": {"O113": "Si87 1.66, Hf133 2.11", "H114": "C160 1.09", "Hf133": "O165 1.96, O113 2.11, 10 C at 2.48 to 2.67", "C160": "H163 1.09, H161 1.09, H162 1.09, H114 1.09"}, "bader_charges_e": {"O113": -1.53, "H114": 0.01, "Hf133": 2.41, "C160": -0.01}, "gap_eV": {"r²SCAN+rVV10": 2.66, "HSE06-D3(BJ)": 3.17}, "dipole_e_Å": -0.45}, {"state": "the surface after the step", "is": "a minimum", "lengths_Å": {"Hf133–O113": 2.11}, "bonded_neighbours_Å": {"O113": "Si87 1.66, Hf133 2.11", "Hf133": "O165 1.96, O113 2.11, 10 C at 2.49 to 2.66"}, "bader_charges_e": {"O113": -1.53, "Hf133": 2.41}, "gap_eV": {"r²SCAN+rVV10": 2.66, "HSE06-D3(BJ)": 3.18}, "band_edges_from_the_vacuum_eV": {"r²SCAN+rVV10": {"highest_filled": -4.9, "lowest_empty": -2.25}, "HSE06-D3(BJ)": {"highest_filled": -5.3, "lowest_empty": -2.13}}, "dipole_e_Å": -0.44}, {"state": "the leaving gas", "is": "a molecule of CH₄", "lengths_Å": {"H114–C160": 1.09}, "bonded_neighbours_Å": {"H114": "C160 1.09", "C160": "H162 1.09, H114 1.09, H163 1.09, H161 1.09"}, "bader_charges_e": {"H114": -0.01, "C160": 0.02}, "homo_lumo_gap_eV": {"r²SCAN+rVV10": 9.74, "HSE06-D3(BJ)": 10.18}}, {"state": "the settled product", "bonded_neighbours_Å": {"O113": "Si87 1.61, Hf133 2.07", "Hf133": "O165 1.96, O113 2.07, O123 2.53, O131 2.54, C150 2.44, C138 2.47, C139 2.49, C137 2.51, C134 2.52, C135 2.55"}, "bader_charges_e": {"O113": -1.55, "Hf133": 2.48}, "gap_eV": {"r²SCAN+rVV10": 1.31, "HSE06-D3(BJ)": 1.82}, "dipole_e_Å": -1.08}], "vibrations_at_its_top": {"method": "r²SCAN+rVV10, harmonic, with imaginary wavenumbers written as negative", "moving_atoms": "C14H23HfO3", "zero_point_energy_less_the_reactants_eV": 0.11, "wavenumbers_per_cm": [3503, 3254, 3241, 3236, 3223, 3221, 3214, 3210, 3205, 3204, 3198, 3158, 3151, 3127, 3115, 3105, 3087, 3081, 3054, 3019, 3001, 2989, 2784, 1550, 1527, 1523, 1512, 1503, 1491, 1489, 1484, 1480, 1469, 1459, 1444, 1438, 1427, 1420, 1407, 1399, 1395, 1374, 1371, 1324, 1269, 1261, 1258, 1247, 1213, 1210, 1181, 1169, 1117, 1105, 1097, 1074, 1072, 1050, 1048, 1043, 1042, 996, 989, 960, 955, 946, 920, 918, 898, 874, 870, 867, 840, 832, 820, 814, 792, 726, 683, 651, 648, 631, 628, 621, 616, 562, 484, 454, 424, 360, 348, 339, 339, 329, 296, 287, 283, 280, 271, 266, 255, 252, 246, 240, 232, 223, 207, 194, 188, 181, 161, 154, 151, 118, 114, 107, 84, 65, 53, 36, 34, 26, -33]}, "positions_Å": {"saddle 2": "Si87 -5.29 9.24 15.42; O113 -5.06 9.33 17.03; H114 -6.25 8.37 18.50; Hf133 -4.99 9.50 20.15; C134 -3.20 8.90 21.72; C135 -2.59 8.66 20.46; C136 -1.42 9.38 19.89; C137 -3.29 7.59 19.86; C138 -4.23 7.09 20.79; C139 -4.19 7.89 21.94; H140 -2.88 9.65 22.43; H141 -1.64 9.79 18.90; H142 -0.58 8.68 19.76; H143 -1.09 10.19 20.54; H144 -3.08 7.18 18.88; H145 -4.88 6.24 20.63; H146 -4.79 7.76 22.82; C147 -5.66 11.44 21.63; C148 -6.52 11.58 20.51; C149 -6.64 12.76 19.61; C150 -7.32 10.42 20.45; C151 -7.02 9.61 21.59; C152 -6.00 10.24 22.31; H153 -4.91 12.15 21.94; H154 -7.09 12.50 18.65; H155 -5.68 13.23 19.39; H156 -7.27 13.51 20.09; H157 -8.05 10.22 19.68; H158 -7.50 8.68 21.85; H159 -5.55 9.90 23.23; C160 -6.79 7.69 19.20; H161 -7.83 7.98 19.20; H162 -6.66 6.71 18.74; H163 -6.45 7.62 20.23; C164 -3.30 12.13 19.41; O165 -3.94 10.88 19.34; H166 -3.53 12.70 18.51; H167 -2.21 12.00 19.45; H168 -3.62 12.68 20.30", "the surface after the step": "Si87 -5.32 9.19 15.47; O113 -5.23 9.09 17.12; Hf133 -5.27 9.02 19.23; C134 -3.85 8.00 21.14; C135 -3.03 7.87 19.99; C136 -1.70 8.51 19.78; C137 -3.70 6.98 19.12; C138 -4.89 6.54 19.75; C139 -4.95 7.12 21.01; H140 -3.62 8.62 22.01; H141 -1.76 9.39 19.12; H142 -1.00 7.81 19.33; H143 -1.27 8.85 20.73; H144 -3.32 6.64 18.18; H145 -5.59 5.81 19.35; H146 -5.71 6.93 21.74; C147 -6.34 10.52 21.15; C148 -6.92 10.94 19.93; C149 -6.89 12.37 19.47; C150 -7.62 9.83 19.40; C151 -7.49 8.75 20.31; C152 -6.74 9.21 21.41; H153 -5.74 11.14 21.81; H154 -7.43 12.52 18.54; H155 -5.87 12.74 19.34; H156 -7.37 13.00 20.23; H157 -8.16 9.80 18.48; H158 -7.94 7.77 20.19; H159 -6.49 8.66 22.31; C164 -3.36 11.46 20.02; O165 -4.00 10.52 19.20; H166 -2.69 12.08 19.41; H167 -2.76 10.97 20.80; H168 -4.08 12.12 20.51"}, "notes_on_the_results": {"doubts": ["At saddle 2 none of the step's own bonds is clearly forming or breaking: each is either well beyond a bond's length or little changed by the unstable mode, in which H162 moves most. So it's either a very loose saddle or that of another motion on the way, such as a group's turning. Values that rest on it are this path's, and a better path may lie lower."]}}, {"sort": "exchange of its OMe with the face's O–H", "equation": "O–H* + Hf(MeCp)₂Me(OMe) → O–Hf(MeCp)₂Me* + MeOH", "reacting_bonds": {"where_the_path's_search_began": "at an OH bonded to one Si, with that group's own hydrogen, from a start that also touches an OH bonded to one Si", "bonds_to_form": ["H126–O165", "Hf133–O125"], "bonds_to_break": ["O125–H126"], "pairs_that_the_search_drew_together": ["Hf133–O111"], "bonds_free_to_break_or_stay": ["Hf133–O165"]}, "outcome": "Two saddles were found on the path.", "values": [{"quantity": "barrier, from the bound molecule to the highest saddle", "eV": {"r²SCAN+rVV10": 1.61, "HSE06-D3(BJ)": 1.64, "optB88-vdW": 1.61, "rev-vdW-DF2": 1.64, "ωB97M-V": 1.55}, "agreement": "The slab's 5 methods with dispersion span 0.09 eV, or 6% of r²SCAN+rVV10's value."}, {"quantity": "energy of the highest saddle, from the reactants apart", "eV": {"r²SCAN+rVV10": 0.79, "HSE06-D3(BJ)": 0.77, "optB88-vdW": 0.58, "rev-vdW-DF2": 0.95, "ωB97M-V": 0.61}, "agreement": "The slab's 5 methods with dispersion agree on the sign, and span 0.37 eV, or 47% of r²SCAN+rVV10's value."}, {"quantity": "energy of the path's last minimum, from the reactants apart. It lies near or above the products apart, and no barrier between the two is known", "eV": {"r²SCAN+rVV10": 0.76, "HSE06-D3(BJ)": 0.73, "optB88-vdW": 0.54, "rev-vdW-DF2": 0.92, "ωB97M-V": 0.6}, "agreement": "The slab's 5 methods with dispersion agree on the sign, and span 0.38 eV, or 50% of r²SCAN+rVV10's value."}, {"quantity": "reaction energy with the by-product in the gas, from the reactants apart", "eV": {"r²SCAN+rVV10": 0.7, "HSE06-D3(BJ)": 0.52, "optB88-vdW": 0.52, "rev-vdW-DF2": 0.82, "ωB97M-V": 0.46}, "agreement": "The slab's 5 methods with dispersion agree on the sign, and span 0.36 eV, or 51% of r²SCAN+rVV10's value."}], "notes": ["Where two minima follow each other on the path, the saddle between them wasn't located. They can differ in conformation or in bonding."], "states": [{"state": "saddle 2", "is": "a saddle", "energy_eV": 0.79, "lengths_Å": {"H126–O165": 1.01, "Hf133–O125": 2.59, "O125–H126": 2.38, "Hf133–O111": 4.3, "Hf133–O165": 2.24}, "angles_deg": {"O125–H126–O165": 95, "Hf133–O165–H126": 115, "H126–O125–Hf133": 69, "O165–Hf133–O125": 66}, "imaginary_wavenumber_per_cm": 50, "bonded_neighbours_Å": {"O111": "H112 0.97, Si86 1.64", "O125": "Si93 1.62, Hf133 2.59", "H126": "O165 1.01", "Hf133": "O165 2.24, O125 2.59, 11 C at 2.30 to 2.74", "O165": "H126 1.01, C164 1.44, Hf133 2.24"}, "bader_charges_e": {"O111": -1.46, "O125": -1.57, "H126": 0.66, "Hf133": 2.29, "O165": -1.24}, "gap_eV": {"r²SCAN+rVV10": 2.77, "HSE06-D3(BJ)": 3.36}, "dipole_e_Å": -0.38}, {"state": "the path's end", "is": "a minimum", "energy_eV": 0.76, "lengths_Å": {"H126–O165": 1.01, "Hf133–O125": 2.28, "O125–H126": 2.48, "Hf133–O111": 4.18, "Hf133–O165": 2.34}, "bonded_neighbours_Å": {"O111": "H112 0.97, Si86 1.64", "O125": "Si93 1.64, Hf133 2.28", "H126": "O165 1.01", "Hf133": "O125 2.28, O165 2.34, 11 C at 2.34 to 2.85", "O165": "H126 1.01, C164 1.44, Hf133 2.34"}, "bader_charges_e": {"O111": -1.46, "O125": -1.56, "H126": 0.66, "Hf133": 2.33, "O165": -1.24}, "gap_eV": {"r²SCAN+rVV10": 2.74, "HSE06-D3(BJ)": 3.28}, "dipole_e_Å": -0.53}, {"state": "the surface after the step", "is": "a minimum", "lengths_Å": {"Hf133–O125": 2.12, "Hf133–O111": 4.06}, "bonded_neighbours_Å": {"O111": "H112 0.97, Si86 1.62", "O125": "Si93 1.66, Hf133 2.12", "Hf133": "O125 2.12, 11 C at 2.27 to 2.62"}, "bader_charges_e": {"O111": -1.47, "O125": -1.53, "Hf133": 2.27}, "gap_eV": {"r²SCAN+rVV10": 2.75, "HSE06-D3(BJ)": 3.26}, "band_edges_from_the_vacuum_eV": {"r²SCAN+rVV10": {"highest_filled": -5.26, "lowest_empty": -2.51}, "HSE06-D3(BJ)": {"highest_filled": -5.66, "lowest_empty": -2.4}}, "dipole_e_Å": -0.58}]}], "rates": {"about": "Rates are by transition-state theory, from each named method's energies on r²SCAN+rVV10's structures, with a value for each temperature. The spread is the range of the methods' logarithms. rev-vdW-DF2 and optB88-vdW are close kin, so their agreement shows little. Gases are ideal, with their translation, rigid rotation, symmetry number and spin. Calculated vibrations are r²SCAN+rVV10's harmonic ones, of the whole molecule and of the surface's light atoms that it engages. A small imaginary one counts as real, and any under 50 cm⁻¹ is raised to that. Estimated vibrations come from a rule of ours, which turns a gas's rigid motions into soft vibrations and is fitted to calculated ones, so their prefactors are only typical ones. On 919 calculated states, most of them outside that fit, it misses the free energy's thermal part by 12% on average (about 13-fold in a rate at 280 °C), and by far more with bulky ligands, so it's shifted to match a like calculated state where there is one. Every site is taken to cover 0.2 nm², to match the calculated one, to ignore its neighbours and to trap each molecule that strikes it while it's empty. Desorption follows from that by detailed balance. “At once” marks a constant over kT/h, about 10¹³ s⁻¹, where this theory fails and no spread is given. A reaction's rate is how fast an unreacted site is converted for good, if that were its only reaction. A product can fall back until its by-product leaves, or until a further step uses it up, which is assumed to take a second. Only the time that a site spends unreacted is counted, so a rate can exceed that step's. The rate includes the wait for a molecule, so it can't exceed the collisions, and methods that all reach that limit may still differ on the barrier. Tunnelling, other conformers and a weakly bound molecule's free gliding are left out, so the spread isn't the whole error. These are single steps on an ideal face, and not rates of growth.", "celsius": [150, 250, 350, 450], "gas_pressure_Pa": 10, "log10_collisions_with_a_site_per_second": [4.1, 4.1, 4.0, 4.0], "the_whole_molecule": {"vibrations": "calculated", "entropy_of_adsorption_J_per_mol_K_at_250_C_and_1_bar": -207, "desorption": {"log10_prefactor_per_second_at_250_C": 18.7, "arrhenius_activation_energy_eV_at_250_C": {"r²SCAN+rVV10": 0.71, "optB88-vdW": 0.91, "HSE06-D3(BJ)": 0.76, "ωB97M-V": 0.82}, "log10_rate_constant_per_second": {"r²SCAN+rVV10": [10.2, 11.8, 12.9, "at once"], "rev-vdW-DF2": [11.7, "at once", "at once", "at once"], "optB88-vdW": [7.8, 9.9, 11.3, 12.3], "HSE06-D3(BJ)": [9.6, 11.3, 12.5, "at once"], "ωB97M-V": [8.8, 10.7, 12.0, 12.9], "spread": [3.9, null, null, null]}}, "log10_share_of_sites_taken_if_it_did_not_react": {"r²SCAN+rVV10": [-6.0, -7.7, -8.9, -9.7], "rev-vdW-DF2": [-7.6, -9.0, -9.9, -10.5], "optB88-vdW": [-3.7, -5.8, -7.2, -8.3], "HSE06-D3(BJ)": [-5.4, -7.3, -8.5, -9.3], "ωB97M-V": [-4.7, -6.7, -8.0, -8.9], "spread": [3.9, 3.2, 2.7, 2.2]}}, "reactions": [{"equation": "O–H* + Hf(MeCp)₂Me(OMe) → O–Hf(MeCp)₂(OMe)* + CH₄", "vibrations": "calculated", "over_its_transition_state_from_the_bound_molecule": {"log10_prefactor_per_second_at_250_C": 10.4, "arrhenius_activation_energy_eV_at_250_C": {"r²SCAN+rVV10": 1.22, "rev-vdW-DF2": 1.19, "optB88-vdW": 1.14, "HSE06-D3(BJ)": 1.28, "ωB97M-V": 1.35}, "log10_rate_constant_per_second": {"r²SCAN+rVV10": [-4.1, -1.3, 0.5, 1.9], "rev-vdW-DF2": [-3.9, -1.1, 0.7, 2.0], "optB88-vdW": [-3.2, -0.6, 1.2, 2.4], "HSE06-D3(BJ)": [-4.9, -2.0, 0.0, 1.4], "ωB97M-V": [-5.7, -2.6, -0.6, 0.9], "spread": [2.5, 2.0, 1.8, 1.5]}}, "log10_reverse_rate_constant_per_second": {"r²SCAN+rVV10": [-8.1, -4.6, -2.2, -0.5], "rev-vdW-DF2": [-7.1, -3.8, -1.5, 0.1], "optB88-vdW": [-8.1, -4.6, -2.2, -0.5], "HSE06-D3(BJ)": [-8.8, -5.1, -2.7, -0.9], "ωB97M-V": [-10.3, -6.3, -3.7, -1.7], "spread": [3.2, 2.5, 2.2, 1.8]}, "desorption_of_its_by_product": {"log10_prefactor_per_second_at_250_C": 13.4, "arrhenius_activation_energy_eV_at_250_C": {"r²SCAN+rVV10": 0.07, "rev-vdW-DF2": 0.06, "optB88-vdW": 0.15, "HSE06-D3(BJ)": 0.09, "ωB97M-V": 0.1}, "log10_rate_constant_per_second": {"r²SCAN+rVV10": [12.5, 12.7, 12.8, 12.8], "rev-vdW-DF2": [12.6, 12.8, 12.9, 12.9], "optB88-vdW": [11.6, 12.0, 12.2, 12.3], "HSE06-D3(BJ)": [12.3, 12.5, 12.6, 12.7], "ωB97M-V": [12.2, 12.5, 12.6, 12.7], "spread": [1.0, 0.8, 0.7, 0.6]}}, "log10_chance_that_a_colliding_molecule_reacts_before_it_leaves": {"r²SCAN+rVV10": [-14.3, -13.2, -12.4, -11.8], "rev-vdW-DF2": [-15.5, -14.2, -13.2, -12.5], "optB88-vdW": [-11.0, -10.5, -10.1, -9.8], "HSE06-D3(BJ)": [-14.5, -13.3, -12.5, -11.9], "ωB97M-V": [-14.6, -13.4, -12.6, -12.0], "spread": [4.5, 3.7, 3.1, 2.7]}, "log10_rate_per_site_per_second_if_it_were_the_only_reaction": {"r²SCAN+rVV10": [-10.2, -9.1, -8.3, -7.8], "rev-vdW-DF2": [-11.4, -10.1, -9.2, -8.5], "optB88-vdW": [-6.8, -6.4, -6.1, -5.8], "HSE06-D3(BJ)": [-10.4, -9.3, -8.5, -7.9], "ωB97M-V": [-10.5, -9.3, -8.5, -7.9], "spread": [4.6, 3.7, 3.1, 2.7]}}, {"equation": "O–H* + Hf(MeCp)₂Me(OMe) → O–Hf(MeCp)₂Me* + MeOH", "vibrations": "calculated and estimated", "over_its_transition_state_from_the_bound_molecule": {"log10_prefactor_per_second_at_250_C": 10.4, "log10_rate_constant_per_second": {"r²SCAN+rVV10": [-9.3, -5.6, -3.0, -1.2], "rev-vdW-DF2": [-9.6, -5.8, -3.2, -1.4], "optB88-vdW": [-9.3, -5.5, -3.0, -1.1], "HSE06-D3(BJ)": [-9.6, -5.8, -3.2, -1.4], "ωB97M-V": [-8.5, -4.9, -2.4, -0.7], "spread": [1.1, 0.9, 0.8, 0.7]}}, "log10_rate_per_site_per_second_if_it_were_the_only_reaction": {"r²SCAN+rVV10": [-15.4, -13.3, -11.9, -10.8], "rev-vdW-DF2": [-17.2, -14.8, -13.1, -11.9], "optB88-vdW": [-12.9, -11.3, -10.2, -9.4], "HSE06-D3(BJ)": [-15.1, -13.1, -11.7, -10.7], "ωB97M-V": [-13.2, -11.6, -10.4, -9.6], "spread": [4.3, 3.5, 2.9, 2.5]}}]}, "run_times": ["placing of the adsorbate's starts, by geometry alone: 7 s on 4 vCPUs (AMD EPYC).", "relaxations with a learned potential, and not DFT, 2 runs (168 atoms): 1 to 57 s each on one shared H100.", "anneals by molecular dynamics, and relaxations with a learned potential, and not DFT, 3 runs (162 to 168 atoms): 43 to 59 s each on one shared H100.", "search for poses with the learned potential PET-MAD-S 1.6.0 and D3 (168 atoms): 1,398 s on 16 vCPUs (Intel Xeon).", "r²SCAN+rVV10 relaxation, with the learned potential PET-MAD choosing the steps, 14 runs (132 to 168 atoms): 40 to 211 s each on 16 vCPUs (AMD EPYC, Intel Xeon).", "r²SCAN+rVV10 single point, with a search for lower electronic states, 21 runs (132 to 168 atoms): 46 to 281 s each on 16 vCPUs (AMD EPYC, Intel Xeon).", "r²SCAN+rVV10 relaxation of a molecule in the DFT code, with the learned potential PET-MAD choosing the steps (36 atoms): 74 s on 16 vCPUs (AMD EPYC).", "r²SCAN+rVV10 single point of a molecule in the DFT code, with a search for lower electronic states (36 atoms): 57 s on 16 vCPUs (AMD EPYC).", "search for the step's paths with the learned potential PET-MAD and D3(BJ), 2 runs (168 atoms): 6,482 to 8,214 s each on 16 vCPUs (AMD EPYC, Intel Xeon).", "first guesses at the step's saddles with the learned potential PET-MAD and D3(BJ), 2 runs (168 atoms): 654 to 691 s each on 16 vCPUs (AMD EPYC, Intel Xeon).", "searches for saddles and their ends with a learned potential, and not DFT, 6 runs (168 atoms): 31 to 541 s each on one shared H100.", "turning groups about their bonds, with no energies, 2 runs: 3 to 4 s each on 4 vCPUs (Intel Xeon).", "checks of the proposed structures with the learned potential PET-MAD and D3(BJ), 2 runs (168 atoms): 441 to 603 s each on 8 vCPUs (AMD EPYC).", "r²SCAN+rVV10 search for saddles and their ends in the DFT code, with the learned potential PET-MAD choosing the steps, 2 runs (168 atoms): 2,456 to 10,589 s each on 32 vCPUs (Intel Xeon).", "r²SCAN+rVV10 relaxation of a molecule in the DFT code, with the learned potential PET-MAD choosing the steps, 2 runs (5 to 6 atoms): 22 s each on 8 vCPUs (AMD EPYC).", "r²SCAN+rVV10 single point of a molecule in the DFT code, with a search for lower electronic states, 2 runs (5 to 6 atoms): 25 to 26 s each on 8 vCPUs (AMD EPYC).", "rev-vdW-DF2 single point, with a search for lower electronic states, 3 runs (132 to 168 atoms): 94 to 125 s each on 16 vCPUs (AMD EPYC, Intel Xeon).", "optB88-vdW single point, with a search for lower electronic states, 3 runs (132 to 168 atoms): 47 to 97 s each on 16 vCPUs (AMD EPYC, Intel Xeon).", "HSE06-D3(BJ) single point, with a search for lower electronic states, 3 runs (132 to 168 atoms): 321 to 921 s each on 16 vCPUs (AMD EPYC, Intel Xeon).", "ωB97M-V single point, with a search for lower electronic states, 3 runs (132 to 168 atoms): 401 to 1,612 s each on 16 vCPUs (AMD EPYC, Intel Xeon).", "rev-vdW-DF2 single point of a molecule in the DFT code, with a search for lower electronic states (36 atoms): 27 s on 16 vCPUs (AMD EPYC).", "optB88-vdW single point of a molecule in the DFT code, with a search for lower electronic states (36 atoms): 40 s on 16 vCPUs (Intel Xeon).", "HSE06-D3(BJ) single point of a molecule in the DFT code, with a search for lower electronic states (36 atoms): 16 s on one H200.", "ωB97M-V single point of a molecule in the DFT code, with a search for lower electronic states (36 atoms): 22 s on one H200.", "rev-vdW-DF2 single point of a molecule in the DFT code, with a search for lower electronic states, 2 runs (5 to 6 atoms): 17 to 18 s each on 8 vCPUs (AMD EPYC).", "optB88-vdW single point of a molecule in the DFT code, with a search for lower electronic states, 2 runs (5 to 6 atoms): 18 to 20 s each on 8 vCPUs (AMD EPYC).", "HSE06-D3(BJ) single point of a molecule in the DFT code, with a search for lower electronic states, 2 runs (5 to 6 atoms): 18 to 20 s each on 8 vCPUs (AMD EPYC).", "ωB97M-V single point of a molecule in the DFT code, with a search for lower electronic states, 2 runs (5 to 6 atoms): 37 to 52 s each on 8 vCPUs (AMD EPYC).", "rev-vdW-DF2 single points on 5 structures in the DFT code, with a search for lower electronic states, 2 runs (168 atoms): 552 to 735 s each on 16 vCPUs (Intel Xeon).", "optB88-vdW single points on 5 structures in the DFT code, with a search for lower electronic states, 2 runs (168 atoms): 264 to 1,170 s each on 16 vCPUs (AMD EPYC, Intel Xeon).", "HSE06-D3(BJ) single points on 5 structures in the DFT code, with a search for lower electronic states, 2 runs (168 atoms): 2,670 to 2,814 s each on 16 vCPUs (Intel Xeon).", "ωB97M-V single points on 5 structures in the DFT code, with a search for lower electronic states, 2 runs (168 atoms): 2,804 to 3,329 s each on 16 vCPUs (AMD EPYC).", "r²SCAN+rVV10 force constants by finite differences in the DFT code, 16 runs (36 to 168 atoms): 318 to 2,515 s each on 16 vCPUs (AMD EPYC, Intel Xeon).", "r²SCAN+rVV10 force constants by finite differences in the DFT code (5 atoms): 191 s on 8 vCPUs (Intel Xeon)."]}